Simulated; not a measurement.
{"formula": "Sr2MgCrN4", "space_group": "Pmmn", "property": "orbital make-up of the electronic states", "method": {"name": "r²SCAN, with Löwdin's projections of the states", "program": "our DFT code", "known_error": "In our tests on 61 crystals, our DFT code and VASP agreed within 0.05 eV on a centre and 1 point on a share nine times in ten, but another choice of orbitals often changes a share by 10 to 60% of itself, and typically moves a centre by 0.1 eV, or by 0.3 for an early metal's d and 0.7 for a metal's p."}, "notes": ["Our DFT code projects the states on free atoms' orbitals, made orthogonal by Löwdin's method, and our own script averages over energy, so counts and shares are approximate.", "A shell's centre is the mean energy of the middle 80% of its filled states, over all its element's atoms, and its marks are the means around their 10% and 90% points. Its count includes its share of the bonds, so a formally empty shell has one too.", "What a shell has below the lowest energy that is counted, as in the 2s bands of N, O and F, is left out, so its count can be short.", "Energies are from the valence-band top, and states are counted down to −12 eV. A shell may have gaps between its marks, so its centre is a mean and needn't be a level. Weight in a distant band can pull a mark far out, and the centre too.", "The shares of the highest filled and the lowest empty state are means over any states that are degenerate with them. Those within 0.3 eV can differ, since a flatter band nearby can outweigh that state.", "The rest of the states lies in shells that aren't named, such as most elements' outer s, or in no orbital, as between the atoms. Most metals' empty p shells aren't projected on, so their neighbours' counts and shares take in part of that weight.", "The empty d shell of Sr is projected on for the shares, and not for the counts.", "The d shell of Sr is wide enough to take in part of the neighbours' states, so its weight in the filled states can be too high.", "The remaining notes are on the crystal's structure and ground state.", "The gap in r²SCAN is typically 20 to 30% too narrow, by our tests."], "structure": {"origin_choice": 2, "cell": {"a": 5.724, "b": 6.939, "c": 6.045}, "sites": [["Sr", "4e", 0.25, 0.0023, 0.2391], ["Mg", "2a", 0.25, 0.25, 0.7896], ["Cr", "2b", 0.25, 0.75, 0.8058], ["N", "4e", 0.25, 0.5346, 0.6554], ["N", "4f", 0.5119, 0.25, 0.0185]], "relaxed_in": "r²SCAN", "starting_structure": "a calculated one from the Alexandria database"}, "values": {"filled_shells": {"Cr 3d": {"electrons_per_atom": 4.2, "centre_eV": -3.58, "lower_mark_eV": -4.3, "upper_mark_eV": -2.8}, "N 2p": {"electrons_per_atom": 4.4, "centre_eV": -2.33, "lower_mark_eV": -4.0, "upper_mark_eV": -0.5}}, "shares_within_0.3_eV_of_the_valence_band_top_percent": {"N 2p": 92, "Sr 4d": 4, "Cr 3d": 1, "the rest": 3}, "shares_within_0.3_eV_of_the_conduction_band_bottom_percent": {"Cr 3d": 51, "Sr 4d": 19, "N 2p": 14, "the rest": 16}, "shares_of_the_highest_filled_state_percent": {"N 2p": 92, "Sr 4d": 3, "Cr 3d": 2, "the rest": 3}, "shares_of_the_lowest_empty_state_percent": {"Cr 3d": 52, "Sr 4d": 21, "N 2p": 10, "the rest": 17}}, "ground_state": {"method": "r²SCAN", "program": "our DFT code", "energy_above_hull_meV_per_atom": 49, "magnetic_order": "none"}, "run_times": {"this_property": ["Our DFT code, r²SCAN single point with density of states, 2 runs (16 atoms, 80 k-points, 720-point k-mesh for the density of states): 18 to 25 s each on 16 vCPUs (AMD EPYC).", "Of these, the runs added for the analysis of the shells (methods run: r²SCAN) used 6.7 vCPU-minutes.", "Of these, the runs added for the analysis of the band edges (methods run: r²SCAN) used 4.8 vCPU-minutes.", "A calculation may also rest on runs that weren't added for it."]}}